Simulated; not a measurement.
{"formula": "Y3RuPt2", "space_group": "Cmmm", "property": "Mössbauer parameters", "of": {"nucleus": "99Ru"}, "method": {"name": "r²SCAN", "program": "dft", "known_error": "In our tests its isomer shifts missed 11 measured ones by 0.06 mm/s on average, of a range of 1.9."}, "notes": ["The parameters are for atoms at rest. Velocities are for the γ ray of 89.4 keV. The coupling is eQVzz, for the excited level's tabulated quadrupole moment Q of +231 mb (Stone, IAEA, INDC(NDS)-0833, 2021).", "The isomer shift is against Ru metal, from the density at the nucleus by a straight line that is fitted to the measured shifts of 11 sites. Four of those are complex ions, which we calculated in salts of our own choice. We haven't compared this nucleus's calculated couplings with measured ones.", "Spin–orbit coupling is left out, which can move the gradients at and beside Pt. In our tests it moved some heavy elements' by next to nothing, and Bi's in Bi₂Se₃ by over half."], "caution": "Some of these results are doubtful; see the notes after them.", "structure": {"cell": {"a": 4.863, "b": 14.572, "c": 6.959}, "sites": [["Y", "4k", 0, 0, 0.2479], ["Y", "8n", 0, 0.3317, 0.2458], ["Ru", "4i", 0, 0.1671, 0], ["Pt", "2b", 0.5, 0, 0], ["Pt", "2c", 0.5, 0, 0.5], ["Pt", "4j", 0, 0.1655, 0.5]], "relaxed_in": "r²SCAN", "starting_structure": "a calculated one from the Alexandria database"}, "values": {"sites": {"Ru": {"isomer_shift_mm_per_s": -0.2, "quadrupole_coupling_mm_per_s": 0.12, "Vzz_1e21_V_per_m2": 1.6, "asymmetry": 0.33, "Vzz_axis": "along c"}}}, "ground_state": {"method": "r²SCAN", "program": "dft", "energy_above_hull_meV_per_atom": 37, "magnetic_order": "none"}, "notes_on_the_results": {"notes": ["At Ru, a coarser mesh of k-points changes the quadrupole coupling by 0.01 mm/s.", "By Löwdin's projections, Ru's d orbitals hold 7.58 electrons, and dxy + dx²−y² − (dxz + dyz)/2 − dz² is −0.06, with z along the axis of Vzz. These counts move charge from anions to cations, so they compare only between sites with like neighbours, and to about 0.03 electron. A positive imbalance makes Vzz more positive, but uneven p orbitals, which aren't counted, often outweigh it."]}, "run_times": {"this_property": ["r²SCAN single point with electric field gradients, 2 runs (12 atoms): 16 s (360 k-points) and 32 s (750 k-points) on 16 vCPUs (Intel Xeon).", "r²SCAN single point (12 atoms, 360 k-points): 24 s on 16 vCPUs (Intel Xeon).", "Together these used 19 vCPU-minutes."]}}